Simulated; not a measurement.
{"formula": "Y12MgNi6", "space_group": "Im-3", "property": "a calculation that gave no result", "of": {"calculation": "magnetocrystalline anisotropy", "settings": {"functional": "r2SCAN", "self-consistent": false}}, "method": {"name": "magnetocrystalline anisotropy, for the crystal as relaxed in r²SCAN", "program": "dft"}, "caution": "The crystal's structure or ground state is in some doubt; see the notes after the results.", "structure": {"cell": {"a": 9.781}, "sites": [["Y", "24g", 0, 0.1881, 0.3058], ["Mg", "2a", 0, 0, 0], ["Ni", "12e", 0.1198, 0, 0.5]], "relaxed_in": "r²SCAN", "starting_structure": "a calculated one from the Alexandria database"}, "ground_state": {"method": "r²SCAN", "program": "dft", "energy_above_hull_meV_per_atom": 6, "magnetic_order": "ferromagnetic", "kind_of_order_is_decided_in_this_method": false}, "notes_on_the_results": {"notes": ["No orbital moments are given, since the spins' response to spin–orbit coupling could not be solved. By its cubic symmetry the crystal has no anisotropy of second order.", "The remaining notes are on the crystal's structure and ground state.", "The magnetic order is undecided, since the lowest states are too close to rank with confidence. DFT often gives a metal weak moments that the real one lacks, so this one's may not be real."]}, "run_times": {"this_calculation": ["r²SCAN single point with force-theorem magnetic anisotropy, stopped by an error (19 atoms, 5×5×5 k-mesh, spin-polarised): 53 s on 16 vCPUs (AMD EPYC)."]}}